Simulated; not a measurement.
{"step": "H in the O vacancy + H on a nearby anion → the vacancy + H₂, in a cell of charge +2", "site": "a vacancy of O", "place": "2.0 Å into the amorphous InGaZnO₄ from interface 2, amorphous InGaZnO₄ over amorphous HfO₂", "stack": "amorphous HfO₂ on amorphous InGaZnO₄", "series": ["the reactions of one O vacancy (at O133, a vacancy of O) in a stack of amorphous HfO₂ on amorphous InGaZnO₄, by the reagent", "the step H in the O vacancy + H on a nearby anion → the vacancy + H₂, in a cell of charge +2, at the O vacancy of amorphous InGaZnO₄ in a stack of amorphous HfO₂ on amorphous InGaZnO₄, by its depth at interface 2, amorphous InGaZnO₄ over amorphous HfO₂", "H in the O vacancy + H on a nearby anion → the vacancy + H₂, in a cell of charge +2, at the vacancy that O133 leaves in a stack of amorphous HfO₂ on amorphous InGa₃Zn₂O₈, and in stacks made from the same glass, by the channel's share of In among In and Ga"], "model": "The clean cell has 260 atoms and is 11.0 × 11.0 Å in the plane. It repeats 14 Å of amorphous InGaZnO₄ and 12 Å of amorphous HfO₂, with no vacuum. The periodic stack has 14 Å of amorphous InGaZnO₄ and 12 Å of amorphous HfO₂, with two abrupt interfaces and no hydrogen. Both glasses were melted and quenched together, with walls to keep their cations from mixing, on the learned potential NEP89, and then annealed on the learned potential PET-MAD, while a restraint kept the layers from polarising along the normal. This one was chosen from 8 that r²SCAN relaxed, by their energies, gaps, built-in fields and odd coordinations. r²SCAN aged it by keeping whichever of 280 local disturbances lowered it, and relaxed its atoms and its period at a fixed area. It is one model of many possible local structures.", "method": "Plane-wave PAW DFT in our DFT code, with waves that fade out about a cutoff of 510 eV and end at 561, the one k-point (¼, ¼, ¼) and 0.01 eV of Gaussian smearing. A model of springs sketched routes for this step, with its possible partners and the sides from which they meet. A learned potential followed those, and proposed 3 routes. The meta-GGA r²SCAN took a single point at each one's top, and relaxed the ends of each, with all atoms free in a fixed lattice. It ran a climbing-image nudged elastic band of five inner images on 2 of them, and the one with about the lowest top is given, with a preference for the named bonds and for low ends. The screened hybrid HSE06 then relaxed that route's ends and band again. The values in the double range-separated hybrid HISS are single points on HSE06's structures. A charge's periodic images are removed by this study's own solution of Komsa and Pasquarello's model for layered dielectrics. A band edge is the bulk's in the same functional, lined up by the potential in its layer. Every functional's start, top and end were solved with a search for lower electronic states. This is one step at one site of one model, and another mechanism can be lower. The energies have no vibrations, tunnelling or temperature.", "known_errors": "Against 10 measured activation energies of H₂'s reaction with dangling bonds and of the H's loss, with zero-point terms, HSE06 was 0.35 eV off on average (16% of their size). That missed our marks, but beat predicting no change between like cases. The others' mean misses were: HISS 0.36 eV (17%), r²SCAN 0.39 eV (18%). At the Si and Ge of a channel, its barriers counted from H₂ in the gas were on average 0.33 eV too low (21%), and its energies to free an H atom 0.48 eV too high (18%). Some of the measured barriers count from H₂ dissolved in the oxide, which could move that first error by 0.1 eV (6%) either way. Those are all in Si, SiGe, SiC or SiO₂, and no other material's, passivant's or step's energy was checked. In 162 cases drawn at random, a wider search from another seed found a top over 0.1 eV lower in r²SCAN for 11, by up to 1.05 eV (65% of its barrier). In 124 cases, VASP's r²SCAN barrier on the same structures differed by 0.01 eV on average (0.9%).", "notes": ["In HSE06 and r²SCAN the program warned that an end may lie above its minimum, which would make the barrier from it too low.", "In HSE06 an atom over 5 Å away moves by over 0.4 Å between the ends, so the energies may include a change in the stack itself.", "In HSE06 and r²SCAN the top still has the end's bonds unstretched. They change between other images, where a top of their own wasn't climbed, and could be higher.", "In HSE06 the path dips at least 0.19 eV under its start on that side of the top, so the barrier from that dip is higher.", "In r²SCAN the path dips at least 0.07 eV under its start on that side of the top, so the barrier from that dip is higher.", "The two paths differ in whether In37–O220, O67–Hf145, Hf153–O184, In31–O61, Zn52–O220 and Zn43–O69 change, so some of the functionals' spread may come from that."], "conventions": "The reaction energy is the end's less the start's. Each is this route's own local minimum, with the reactants or the products side by side, and their lowest form can lie well under it. Atoms keep their numbers in the clean stack, but for added ones and the site's own H, which follow those, and z runs across the layers. Each near atom is given in one periodic image, so a bond may cross the cell's edge. An IAO charge is an atom's charge in our DFT code's intrinsic atomic orbitals. This thin cell's gap is wider than the bulk's, so it can hold a carrier on atoms that it would leave in a thick layer.", "bonds_in_HSE06": {"broken": ["Ga7–H261", "Ga10–H261", "Ga13–O107", "In32–O93", "In32–O231", "In37–O220", "In39–O61", "Zn52–O96", "O67–Hf145", "O69–H262", "Hf153–O184"], "formed": ["Ga10–O231", "Ga13–O206", "In31–O61", "In32–O61", "In39–O96", "Zn52–O220", "H261–H262"]}, "barrier_eV": {"HSE06": 1.22, "HISS": 1.11, "r²SCAN": 1.36}, "reverse_barrier_eV": {"HSE06": 0.82, "HISS": 0.87, "r²SCAN": 0.82}, "reaction_energy_eV": {"HSE06": 0.4, "HISS": 0.24, "r²SCAN": 0.54}, "agreement_of_the_functionals": {"spread_of_the_barrier": "0.25 eV, or 20% of HSE06's barrier", "all_give_the_reaction_energy_one_sign": true}, "paths": {"HSE06": {"distance_along_it_angstrom": [0.0, 1.58, 3.44, 4.9, 6.42, 8.45, 10.84], "uncorrected_energy_eV": [0.0, -0.19, 0.84, 1.0, 0.89, 1.26, 0.46], "lengths_angstrom": {"Ga7–H261": [1.79, 2.02, 2.33, 2.32, 2.46, 3.86, 5.56], "Ga10–O231": [2.74, 2.45, 2.49, 2.3, 2.17, 2.16, 2.17], "Ga10–H261": [1.83, 2.58, 2.36, 2.54, 2.81, 3.0, 3.53], "Ga13–O107": [2.0, 3.02, 3.15, 3.12, 3.12, 3.15, 3.1], "Ga13–O206": [2.59, 1.95, 1.96, 1.94, 1.93, 1.94, 1.94], "In31–O61": [3.22, 3.19, 3.19, 2.49, 2.45, 2.48, 2.43], "In32–O61": [3.26, 3.13, 3.11, 2.76, 2.23, 2.22, 2.23], "In32–O93": [2.21, 2.2, 2.21, 2.29, 2.93, 2.97, 2.94], "In32–O231": [2.44, 2.74, 2.75, 2.93, 3.3, 3.33, 3.26], "In37–O220": [2.46, 2.29, 2.31, 2.39, 2.62, 2.67, 2.8], "In38–H261": [2.26, 1.95, 1.99, 2.16, 2.25, 2.75, 4.24], "In39–O61": [2.25, 2.27, 2.29, 3.34, 3.49, 3.47, 3.5], "In39–O96": [3.14, 3.14, 3.16, 2.42, 2.28, 2.29, 2.28], "Zn43–H261": [2.55, 1.81, 2.74, 2.7, 2.45, 2.64, 4.4], "Zn52–O96": [2.09, 2.05, 2.06, 2.23, 2.47, 2.49, 2.55], "Zn52–O220": [2.42, 2.66, 2.6, 2.33, 2.11, 2.1, 2.07], "O67–Hf145": [2.49, 2.45, 2.46, 2.51, 2.84, 2.83, 2.84], "O69–H262": [0.97, 0.97, 1.14, 1.97, 2.42, 2.65, 2.63], "Hf153–O184": [2.3, 2.3, 2.3, 2.43, 3.15, 3.16, 3.15], "H261–H262": [2.79, 2.56, 1.1, 0.76, 0.76, 0.75, 0.74]}}, "r²SCAN": {"distance_along_it_angstrom": [0.0, 1.5, 3.1, 4.51, 5.61, 7.5, 9.94], "uncorrected_energy_eV": [0.0, -0.07, 0.44, 1.11, 1.02, 1.38, 0.57], "lengths_angstrom": {"Ga7–H261": [1.78, 1.95, 1.99, 2.32, 2.53, 3.86, 5.59], "Ga10–O231": [2.74, 2.26, 2.5, 2.28, 2.16, 2.16, 2.17], "Ga10–H261": [1.8, 2.66, 2.37, 2.5, 2.78, 2.98, 3.53], "Ga13–O107": [1.99, 2.93, 2.97, 3.11, 3.12, 3.15, 3.09], "Ga13–O206": [2.58, 1.97, 1.98, 1.95, 1.93, 1.94, 1.95], "In32–O61": [3.26, 3.06, 3.1, 2.73, 2.25, 2.23, 2.25], "In32–O93": [2.24, 2.26, 2.25, 2.36, 2.86, 2.9, 2.87], "In32–O231": [2.41, 2.73, 2.71, 2.94, 3.29, 3.31, 3.24], "In38–H261": [2.27, 1.98, 1.93, 2.15, 2.26, 2.79, 4.27], "In39–O61": [2.26, 2.31, 2.28, 3.0, 3.37, 3.36, 3.43], "In39–O96": [3.1, 3.09, 3.19, 2.56, 2.3, 2.31, 2.29], "Zn43–O69": [2.3, 2.22, 2.0, 1.91, 1.93, 1.93, 1.92], "Zn43–H261": [2.56, 1.8, 2.83, 2.71, 2.42, 2.66, 4.41], "Zn52–O96": [2.12, 2.08, 2.05, 2.18, 2.42, 2.43, 2.52], "O69–H262": [0.97, 0.97, 0.98, 1.91, 2.42, 2.68, 2.61], "H261–H262": [2.91, 2.62, 1.79, 0.77, 0.75, 0.75, 0.74]}}}, "hydrogen's_vibrations_in_r²SCAN": {"moving_atoms_with_all_others_held": ["H261", "H262"], "harmonic_modes_per_cm": {"start": [592, 659, 990, 1186, 1359, 3534], "top": ["363i", 615, 691, 821, 929, 4199], "end": [321, 423, 489, 509, 685, 4378]}, "zero_point_energy_to_add_eV": {"barrier": {"H": -0.066, "D": -0.047}, "reverse_barrier": {"H": 0.028, "D": 0.02}, "reaction_energy": {"H": -0.094, "D": -0.066}}}, "rates": {"about": "Estimates as (kT/h) exp(−barrier/kT), with any zero-point term above, and with no entropy or tunnelling. They are for atoms that already lie as at that end, so the supply of a reactant isn't in them. A barrier under 0.15 eV has none, nor has a path with no top between its ends, or an end that is held or that lies over a dip. The isotope ratio is from the harmonic partition functions of the modes above. An error of 0.1 eV is a factor of 18 at 125 °C, and of 6 at 400 °C.", "forward at 125 °C": {"log10_per_second": {"r²SCAN": -3.5}, "rate_over_that_with_D_for_every_moving_H": 1.7}, "forward at 400 °C": {"log10_per_second": {"r²SCAN": 3.5}, "rate_over_that_with_D_for_every_moving_H": 1.4}, "reverse at 125 °C": {"log10_per_second": {"HSE06": 2.2, "HISS": 1.6, "r²SCAN": 2.2}, "spread_in_decades": 0.6, "rate_over_that_with_D_for_every_moving_H": 1.2}, "reverse at 400 °C": {"log10_per_second": {"HSE06": 6.8, "HISS": 6.4, "r²SCAN": 6.8}, "spread_in_decades": 0.4, "rate_over_that_with_D_for_every_moving_H": 1.3}}, "electrons_in_HSE06": {"gap of amorphous InGaZnO₄, eV": 2.62, "start": {"iao_charges": {"H261": -0.21, "H262": 0.39, "Ga7": 0.98, "Ga10": 1.0, "Zn43": 1.51, "In38": 1.15, "O69": -0.82}}, "top": {"iao_charges": {"H261": -0.04, "H262": 0.07, "Ga7": 1.06, "Ga10": 1.07, "Zn43": 1.51, "In38": 1.21, "O69": -0.96}, "localised orbitals over the valence edge of amorphous InGaZnO₄": [{"eV": -0.27, "spin": "both", "filling": 1.0, "largest_shares": {"O69": 0.16, "O203": 0.07, "O92": 0.04, "O216": 0.03}}]}, "end": {"iao_charges": {"H261": 0.0, "H262": 0.03, "Ga7": 1.06, "Ga10": 1.07, "Zn43": 1.51, "In38": 1.19, "O69": -0.98}}}, "ends_in_HSE06": {"start": [{"atom": "H261", "bonds_angstrom": {"Ga7": 1.791, "Ga10": 1.831}, "bond_angles_degrees": [104.0]}, {"atom": "H262", "bonds_angstrom": {"O69": 0.969}}, {"atom": "Ga7", "bonds_angstrom": {"H261": 1.791, "O74": 1.831, "O225": 1.849, "O181": 1.945, "O107": 1.949}}, {"atom": "Ga10", "bonds_angstrom": {"H261": 1.831, "O233": 1.837, "O203": 1.842, "O222": 1.876, "O107": 2.024}}, {"atom": "Zn43", "bonds_angstrom": {"O81": 1.899, "O228": 1.909, "O181": 2.022, "O69": 2.233}, "bond_angles_degrees": [83.7, 86.1, 90.8, 109.4, 142.1, 157.6]}, {"atom": "In38", "bonds_angstrom": {"O98": 2.066, "O134": 2.124, "O203": 2.179, "O62": 2.274, "O228": 2.304}}, {"atom": "O69", "bonds_angstrom": {"H262": 0.969, "In36": 2.181, "In22": 2.218, "Zn43": 2.233}, "bond_angles_degrees": [88.2, 89.4, 95.4, 97.4, 113.7, 166.8]}], "end": [{"atom": "H261", "bonds_angstrom": {"H262": 0.744}}, {"atom": "H262", "bonds_angstrom": {"H261": 0.744}}, {"atom": "Ga7", "bonds_angstrom": {"O74": 1.807, "O107": 1.819, "O181": 1.859, "O225": 1.886}, "bond_angles_degrees": [91.0, 99.9, 102.1, 106.8, 116.5, 133.9]}, {"atom": "Ga10", "bonds_angstrom": {"O233": 1.867, "O203": 1.871, "O222": 1.887, "O107": 1.897, "O231": 2.168}}, {"atom": "Zn43", "bonds_angstrom": {"O81": 1.905, "O69": 1.919, "O228": 1.963, "O181": 2.112}, "bond_angles_degrees": [88.9, 91.7, 92.5, 108.8, 134.9, 148.6]}, {"atom": "In38", "bonds_angstrom": {"O98": 2.046, "O203": 2.151, "O134": 2.162, "O228": 2.235, "O62": 2.424}}, {"atom": "O69", "bonds_angstrom": {"Zn43": 1.919, "In22": 2.048, "In36": 2.05}, "bond_angles_degrees": [93.5, 96.9, 155.8]}]}, "near_atoms_in_HSE06_angstrom": {"start": {"H262": [-0.08, -0.78, 0.49], "H261": [0.02, -0.69, -2.3], "O203": [0.14, 1.33, -0.88], "O123": [1.99, 0.61, 0.89], "O222": [-2.25, -0.41, -0.39], "In38": [1.92, 0.39, -1.72], "Ga10": [-1.26, 0.48, -1.72], "O69": [0.14, -1.72, 0.6], "In36": [-1.72, -2.52, -0.21], "In22": [2.09, -1.37, 1.58], "O228": [2.65, -1.45, -0.54], "Ga16": [1.27, 1.82, 2.06], "Ga6": [-0.17, 3.15, -0.5], "Zn43": [1.24, -2.59, -1.13], "O181": [-0.58, -3.1, -1.86], "O260": [0.11, 1.19, 3.31], "O107": [-2.34, -0.59, -3.05], "O93": [-2.32, 3.04, -0.12], "Ga7": [-0.88, -1.85, -3.32], "Zn56": [-1.34, 2.56, 2.78], "O253": [-2.79, 1.26, 2.45], "O233": [-1.59, 1.81, -2.94], "O134": [3.63, 1.52, -1.18], "O235": [-1.66, -1.45, 3.44], "O98": [2.51, -0.53, -3.47], "Zn42": [0.03, -0.62, 4.06], "O62": [1.62, 2.05, -3.25], "O231": [-3.91, 1.18, -1.66], "Ga13": [-3.8, -0.77, -1.69], "O220": [-2.67, -3.51, 1.26], "In35": [3.04, 3.32, -2.16], "O206": [-5.02, -0.21, 0.53], "O81": [1.97, -4.23, -1.77], "In31": [-0.04, 3.11, -3.86], "O74": [0.48, -2.51, -4.35], "O245": [1.94, -4.36, 1.35], "In27": [0.15, -5.23, -2.0], "In37": [-2.54, 5.13, 0.57], "O225": [-2.03, -2.9, -4.32], "In32": [-3.04, 3.39, -2.18], "Zn52": [-4.64, -3.79, -0.12], "In39": [-3.4, -4.09, -3.21], "O224": [-1.72, -0.22, -5.72], "Zn54": [2.49, -5.37, -0.21], "O67": [-4.34, 0.09, -5.01], "O96": [4.91, -3.85, -1.62], "Hf150": [-0.61, -4.18, -5.32], "Hf145": [-3.11, -1.83, -6.01], "O61": [-2.04, -5.43, -4.4], "O184": [-3.86, -0.57, -7.42], "Hf153": [-3.55, 0.48, -9.43]}, "top, those over 0.1 Å from the start": {"H262": [0.0, 0.0, 0.0], "H261": [0.1, -0.72, 0.19], "O203": [0.01, 1.37, -1.16], "O123": [1.97, 0.74, 0.85], "O222": [-2.3, -0.29, -0.21], "In38": [1.87, 0.32, -1.65], "Ga10": [-1.71, 0.79, -1.66], "O69": [0.24, -2.41, 1.07], "In36": [-1.56, -2.28, -0.02], "In22": [1.87, -1.21, 1.67], "O228": [2.57, -1.47, -0.45], "Ga16": [1.3, 1.9, 2.11], "Zn43": [1.29, -2.98, -0.45], "O181": [-0.49, -2.96, -1.71], "O107": [-1.76, -0.45, -3.09], "O93": [-2.19, 2.98, -0.04], "Ga7": [-0.92, -2.06, -3.27], "O253": [-2.82, 1.33, 2.59], "O233": [-1.87, 2.11, -2.98], "O98": [2.28, -0.54, -3.45], "Zn42": [-0.01, -0.57, 4.17], "O62": [1.52, 2.09, -3.36], "O231": [-3.86, 1.01, -1.61], "Ga13": [-4.17, -0.75, -1.1], "O220": [-2.67, -3.41, 1.27], "In35": [2.97, 3.23, -2.27], "O81": [2.09, -4.28, -1.6], "In31": [-0.15, 3.21, -3.88], "O74": [0.39, -2.65, -4.38], "O245": [2.04, -4.57, 1.36], "In27": [0.23, -5.16, -1.92], "In37": [-2.47, 5.04, 0.51], "O225": [-2.16, -3.21, -4.12], "In32": [-2.92, 4.0, -2.74], "Zn52": [-4.41, -3.76, 0.14], "In39": [-3.92, -3.71, -2.92], "O224": [-1.9, -0.32, -5.85], "Zn54": [2.55, -5.63, -0.14], "O67": [-4.46, 0.23, -4.84], "O96": [5.07, -3.85, -1.83], "Hf150": [-0.63, -4.39, -5.28], "Hf145": [-3.13, -2.04, -5.91], "O61": [-1.82, -6.03, -4.41], "O184": [-4.24, -0.99, -7.13], "Hf153": [-3.57, 0.69, -9.72]}, "end, those over 0.1 Å from the start": {"H262": [-0.47, 0.35, 0.98], "H261": [-0.71, 0.3, 1.69], "O203": [0.02, 1.23, -1.07], "O123": [1.95, 0.77, 0.88], "O222": [-2.3, -0.34, -0.26], "Ga10": [-1.69, 0.75, -1.68], "O69": [0.29, -2.16, 0.8], "In36": [-1.56, -2.31, -0.07], "In22": [1.89, -1.19, 1.63], "Ga16": [1.3, 1.91, 2.17], "Ga6": [-0.15, 3.04, -0.49], "Zn43": [1.31, -2.81, -0.69], "O181": [-0.49, -3.0, -1.78], "O260": [0.21, 1.34, 3.51], "O107": [-1.78, -0.48, -3.12], "O93": [-2.18, 2.95, -0.05], "Ga7": [-0.93, -2.08, -3.33], "O253": [-2.81, 1.35, 2.59], "O233": [-1.82, 2.07, -2.99], "O235": [-1.68, -1.37, 3.55], "O98": [2.28, -0.56, -3.46], "Zn42": [0.01, -0.52, 4.18], "O62": [1.52, 2.07, -3.32], "O231": [-3.84, 1.02, -1.62], "Ga13": [-4.14, -0.76, -1.11], "O220": [-2.68, -3.32, 1.29], "In35": [2.98, 3.25, -2.24], "O81": [2.09, -4.28, -1.61], "In31": [-0.13, 3.21, -3.91], "O74": [0.39, -2.65, -4.42], "O245": [2.02, -4.57, 1.41], "In27": [0.23, -5.19, -1.88], "In37": [-2.46, 5.0, 0.49], "O225": [-2.16, -3.24, -4.15], "In32": [-2.9, 3.94, -2.73], "Zn52": [-4.39, -3.74, 0.18], "In39": [-3.92, -3.73, -2.93], "O224": [-1.89, -0.34, -5.86], "Zn54": [2.54, -5.59, -0.12], "O67": [-4.45, 0.22, -4.87], "O96": [5.08, -3.86, -1.85], "Hf150": [-0.62, -4.41, -5.29], "Hf145": [-3.13, -2.06, -5.93], "O61": [-1.78, -6.08, -4.4], "O184": [-4.24, -1.01, -7.14], "Hf153": [-3.57, 0.67, -9.72]}}, "other_routes_in_r²SCAN": ["Its top lies 0.18 eV over the given one's."], "run_times": ["r²SCAN relaxation in our DFT code (260 atoms): 120 s on 16 vCPUs (AMD EPYC).", "r²SCAN single point with a search for lower states in our DFT code, 4 runs (260 to 261 atoms): 162 to 329 s each on 32 vCPUs (AMD EPYC, Intel Xeon).", "sketches of the reaction's routes from a model of springs: 4 s on 2 vCPUs (AMD EPYC).", "searches for saddles and their ends with a learned potential, and not DFT (261 atoms): 135 s on one shared H100.", "r²SCAN single point in our DFT code, 3 runs (261 atoms): 94 to 147 s each on 16 vCPUs (AMD EPYC, Intel Xeon).", "r²SCAN relaxation of a reaction's end in our DFT code, 6 runs (261 atoms): 202 to 485 s each on 16 vCPUs (AMD EPYC, Intel Xeon).", "r²SCAN elastic band in our DFT code, 2 runs (261 atoms): 959 to 2,010 s each on 32 vCPUs (AMD EPYC, Intel Xeon).", "HSE06 relaxation in our DFT code (260 atoms): 395 s on 32 vCPUs (AMD EPYC).", "HSE06 single point with a search for lower states in our DFT code (260 atoms): 70 s on one H100.", "HSE06 relaxation of a reaction's end in our DFT code, 2 runs (261 atoms): 23 to 25 s each on one H200.", "HSE06 elastic band in our DFT code (261 atoms): 223 s on one H200.", "HSE06 single point with a search for lower states in our DFT code, 3 runs (261 atoms): 57 to 58 s each on one H200.", "HISS single point with a search for lower states in our DFT code, 4 runs (260 to 261 atoms): 78 to 98 s each on one H200.", "r²SCAN displacements of hydrogen in our DFT code, 3 runs (261 atoms): 491 to 1,000 s each on 16 vCPUs (AMD EPYC, Intel Xeon)."]}